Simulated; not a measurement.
{"material": "amorphous SiO₂/largely crystalline HfO₂ with an oxide layer of 75% Nb and 25% Ge", "family": "dipole layers between amorphous silica and largely crystalline hafnia", "design": {"dopant": "Ge", "codopant": "Nb", "share": 75}, "added_cations_1e14_per_cm2": {"Ge": 1.81, "Nb": 5.44}, "method": "Learned potentials made this structure. NEP89 quenched the two films, and PET-MAD relaxed them, and then, with every mass set to 25 u, melted the middle of the stack at 5000 K, held it at 3200 K for 4.5 ps, cooled it to 1400 K in 9 ps and then to 100 K, and relaxed it. r²SCAN at 500 eV (PAW, Γ point, dipole correction) then relaxed it for up to 12 steps, towards 0.12 eV/Å. Atoms tagged 0 stayed where the potentials put them, and those tagged 2 moved as one body. The undoped stacks' and crystalline oxides' values were calculated beforehand in the DFT code, with the same PAW files. A threshold shift is the vacuum step of a blank, which is the same stack with a layer of HfO₂, less this stack's.", "check_against_measurements": "This method missed its check: for six elements, differences between mean shifts were 0.32 V off, where 0.25 was allowed and predicting no change gives 0.44. That supports a large change's direction, and not its size. The other quantities are unchecked. No measured shift was compared for Ge. No measured shift was compared for Nb.", "limits": "There is no silicon channel, gate metal or fixed charge, and the layer was put at the interface by hand. The potentials have no explicit long-range electrostatics. PET-MAD's energies favour large dipoles more than r²SCAN's do, so it probably exaggerates differences between layers. The slab's free faces can set its gap. The melt's height is fixed by an assumed volume for each oxide, which the added thickness mostly repeats.", "note": "This is one small glass. Its step scatters from glass to glass by 0.6 to 1.2 V, depending on the layer, so only the mean of many is a prediction. A state's shares are as the DFT code divides it among the atoms, and another division would give other shares.", "zero_of_the_shifts": "The blank only adds HfO₂ to HfO₂, which should shift nothing, yet its vacuum step lies 0.26 ± 0.05 V from that of the stack with no layer, for an unknown cause. So the zero of these shifts is unsure by about that much, and those from the blank were mostly more negative than the measured ones. This layer's mean shift is negative from the blank and positive from the stack with no layer, so the calculation doesn't show which way it moves a threshold.", "threshold_shift_of_all_cells_V": {"mean": -0.16, "standard_error": 0.061, "cells": 126, "mean_from_the_stack_with_no_layer": 0.1}, "r2SCAN": {"vacuum_step_hafnia_less_silica_eV": -1.253, "slab_gap_eV": 3.335, "highest_filled_state_shares": {"O": 0.95, "Si": 0.0, "Hf": 0.05, "Nb": 0.0, "Ge": 0.0}, "lowest_empty_state_shares": {"O": 0.29, "Si": 0.0, "Hf": 0.03, "Nb": 0.67, "Ge": 0.0}, "threshold_shift_V": 0.369, "largest_force_left_eV_per_angstrom": 0.088, "dopants": {"Ge": {"effective_coordination_number": 3.99, "oxygen_bond_angstrom": 1.734, "share_of_its_oxygens_on_Si": 0.5, "share_of_its_oxygens_on_Hf": 0.0}, "Nb": {"effective_coordination_number": 4.59, "oxygen_bond_angstrom": 1.93, "share_of_its_oxygens_on_Si": 0.0, "share_of_its_oxygens_on_Hf": 0.67}}, "Si_O_Si_bridges": 46, "oxygens_on_one_Si": 4, "O_O_bonds": 0}, "structure_from_the_learned_potentials": {"cell_angstrom": [10.5, 10.5, 30.0], "elements": "O Si O O O O Si O O O Si O O Si O O Si Si Si O O Si O O O Si Si O Si O O O Si O O Si Si O O Si O Si O Si O O O O Si Si O O Si O O Si O O Si O O O O O O O Si O O O Si O O O Hf O O O O O Hf O O Hf O O Hf O O O Hf O O O Hf O O O Hf O Hf O O O O O O O O O O O Hf O O Hf Hf Hf O O Hf O O Hf Hf Hf Hf Hf Hf Hf O O O Hf Hf Hf O O O O O O Hf O O Nb O O O O O O O Nb Nb O O O Nb O O O O Nb O O O Ge Ge O Nb", "tags": "010010001011001101110100101100110100100110001000000100100001011101101111112212221112112212212112212111222112122222112122222121222111111121111212111111111111111111111111111", "positions_angstrom": [[7.891, 5.193, 6.592], [9.375, 1.381, 10.691], [6.822, 0.282, 8.321], [1.609, 0.13, 8.272], [1.973, 1.537, 10.494], [0.536, 1.276, 6.15], [8.693, 3.921, 7.256], [8.406, 7.182, 8.293], [3.361, 9.122, 12.14], [0.491, 7.145, 8.185], [8.36, 4.993, 10.21], [7.901, 1.772, 10.129], [2.058, 3.404, 5.642], [9.74, 7.282, 9.232], [9.478, 6.174, 10.359], [6.986, 8.823, 10.197], [4.563, 2.6, 8.53], [2.284, 8.016, 11.645], [2.029, 5.087, 11.641], [6.799, 5.371, 10.23], [5.439, 8.671, 8.025], [9.798, 9.01, 11.537], [3.94, 5.146, 5.503], [1.858, 6.798, 5.912], [2.122, 5.26, 10.003], [4.308, 0.776, 6.202], [5.702, 5.752, 11.385], [0.772, 8.535, 12.063], [6.03, 9.64, 9.175], [7.02, 7.79, 6.119], [5.945, 9.701, 12.424], [3.989, 1.189, 12.151], [7.302, 1.797, 8.588], [9.85, 8.7, 9.95], [4.41, 7.724, 5.757], [0.564, 7.515, 6.589], [6.918, 8.52, 11.802], [9.622, 7.086, 5.961], [4.414, 2.258, 5.453], [3.192, 2.298, 11.249], [9.461, 0.08, 11.624], [1.221, 1.483, 9.074], [6.127, 2.892, 8.628], [3.434, 6.524, 6.239], [4.479, 6.073, 10.374], [3.928, 3.719, 7.576], [5.436, 10.142, 5.844], [4.317, 1.161, 7.793], [8.194, 6.815, 6.712], [3.628, 3.622, 5.987], [8.135, 2.38, 7.304], [0.546, 5.014, 12.25], [0.884, 2.815, 6.571], [3.536, 6.479, 7.849], [10.149, 1.279, 9.287], [1.424, 10.497, 6.65], [8.848, 4.271, 8.816], [2.868, 0.084, 5.914], [5.616, 8.594, 6.408], [10.23, 2.417, 11.569], [0.703, 9.109, 6.331], [6.196, 7.11, 12.122], [2.737, 3.648, 12.046], [4.836, 10.225, 10.13], [10.112, 3.799, 6.482], [4.108, 2.798, 10.038], [3.182, 6.408, 9.45], [1.507, 2.741, 8.087], [2.549, 6.516, 12.286], [8.478, 8.382, 12.29], [4.526, 10.185, 11.739], [2.549, 7.812, 10.033], [3.057, 8.784, 20.316], [8.155, 8.701, 18.195], [10.112, 0.737, 23.018], [8.364, 10.121, 22.731], [10.081, 0.939, 21.032], [6.612, 9.799, 24.542], [8.363, 7.397, 22.539], [8.36, 2.148, 22.531], [6.61, 4.676, 19.387], [10.414, 5.064, 17.567], [8.386, 4.268, 11.661], [4.861, 8.652, 24.12], [10.09, 6.172, 20.924], [6.551, 8.736, 20.194], [1.36, 8.653, 24.123], [1.36, 4.875, 22.733], [4.826, 0.379, 18.963], [4.861, 10.122, 22.728], [8.361, 3.399, 24.117], [4.978, 6.088, 18.825], [8.362, 4.872, 22.731], [6.728, 2.527, 18.939], [10.267, 4.68, 19.504], [3.112, 2.106, 24.487], [3.116, 7.358, 24.496], [0.892, 5.624, 15.31], [6.611, 5.986, 23.022], [3.402, 2.944, 18.152], [8.272, 7.611, 20.369], [10.149, 2.682, 19.269], [4.859, 4.874, 22.732], [6.608, 7.358, 24.49], [6.61, 2.107, 24.485], [3.224, 6.217, 20.861], [8.85, 2.935, 16.675], [4.857, 7.399, 22.536], [4.497, 8.397, 18.199], [4.859, 2.148, 22.531], [10.108, 2.105, 24.49], [1.361, 10.123, 22.73], [3.111, 0.737, 23.016], [1.358, 7.401, 22.541], [6.481, 7.378, 16.586], [8.466, 2.002, 20.303], [8.363, 8.651, 24.122], [3.197, 4.823, 19.269], [3.11, 9.799, 24.543], [1.358, 2.15, 22.533], [4.86, 3.399, 24.117], [10.113, 9.798, 24.546], [10.108, 7.356, 24.499], [1.329, 7.669, 20.42], [10.111, 5.989, 23.025], [1.215, 1.812, 20.309], [1.359, 3.401, 24.119], [6.613, 0.736, 23.015], [3.11, 5.989, 23.024], [6.811, 10.256, 18.593], [10.056, 8.601, 20.155], [3.12, 1.188, 20.839], [6.667, 0.944, 20.877], [3.069, 9.907, 18.427], [4.812, 7.601, 20.263], [4.947, 1.882, 20.319], [6.61, 4.547, 24.545], [6.589, 6.23, 20.88], [6.62, 4.563, 17.398], [8.359, 4.046, 20.245], [4.915, 5.751, 15.225], [10.11, 4.546, 24.547], [1.341, 6.726, 17.013], [3.109, 4.547, 24.547], [3.075, 5.461, 17.315], [2.904, 2.423, 16.438], [4.84, 3.884, 20.162], [3.866, 3.198, 14.972], [1.632, 3.844, 20.108], [9.64, 3.464, 14.128], [3.047, 0.599, 16.688], [1.152, 2.927, 16.175], [5.376, 4.666, 12.606], [10.095, 9.625, 18.056], [10.226, 4.274, 15.737], [6.688, 0.881, 16.901], [1.428, 6.188, 19.068], [8.643, 0.452, 18.947], [8.196, 6.814, 17.011], [8.248, 6.172, 18.85], [8.66, 5.616, 15.693], [9.953, 7.714, 16.905], [3.059, 7.649, 16.156], [4.528, 6.767, 16.81], [6.497, 3.28, 14.981], [1.248, 0.348, 18.918], [10.13, 10.456, 16.576], [5.186, 4.273, 14.346], [9.837, 3.817, 12.468], [1.443, 8.543, 18.145], [7.08, 2.753, 16.75]]}, "structure_after_r2SCAN": {"cell_angstrom": [10.5, 10.5, 30.0], "elements": "O Si O O O O Si O O O Si O O Si O O Si Si Si O O Si O O O Si Si O Si O O O Si O O Si Si O O Si O Si O Si O O O O Si Si O O Si O O Si O O Si O O O O O O O Si O O O Si O O O Hf O O O O O Hf O O Hf O O Hf O O O Hf O O O Hf O O O Hf O Hf O O O O O O O O O O O Hf O O Hf Hf Hf O O Hf O O Hf Hf Hf Hf Hf Hf Hf O O O Hf Hf Hf O O O O O O Hf O O Nb O O O O O O O Nb Nb O O O Nb O O O O Nb O O O Ge Ge O Nb", "tags": "010010001011001101110100101100110100100110001000000100100001011101101111112212221112112212212112212111222112122222112122222121222111111121111212111111111111111111111111111", "positions_angstrom": [[7.891, 5.193, 6.592], [9.376, 1.424, 10.707], [6.822, 0.282, 8.321], [1.609, 0.13, 8.272], [1.956, 1.538, 10.505], [0.536, 1.276, 6.15], [8.693, 3.921, 7.256], [8.406, 7.182, 8.293], [3.409, 9.099, 12.133], [0.491, 7.145, 8.185], [8.34, 5.034, 10.161], [7.897, 1.774, 10.133], [2.058, 3.404, 5.642], [9.74, 7.282, 9.232], [9.484, 6.179, 10.353], [7.036, 8.888, 10.196], [4.563, 2.6, 8.53], [2.299, 8.019, 11.652], [2.094, 5.089, 11.605], [6.808, 5.487, 10.102], [5.439, 8.671, 8.025], [9.851, 9.04, 11.546], [3.94, 5.146, 5.503], [1.858, 6.798, 5.912], [2.267, 5.245, 9.981], [4.308, 0.776, 6.202], [5.74, 5.945, 11.24], [0.805, 8.548, 12.099], [6.03, 9.64, 9.175], [7.02, 7.79, 6.119], [5.98, 9.773, 12.426], [3.989, 1.183, 12.141], [7.302, 1.797, 8.588], [9.873, 8.691, 9.967], [4.41, 7.724, 5.757], [0.564, 7.515, 6.589], [6.981, 8.621, 11.806], [9.622, 7.086, 5.961], [4.414, 2.258, 5.453], [3.187, 2.291, 11.249], [9.536, 0.108, 11.603], [1.221, 1.483, 9.074], [6.127, 2.892, 8.628], [3.434, 6.524, 6.239], [4.549, 6.39, 10.273], [3.928, 3.719, 7.576], [5.436, 10.142, 5.844], [4.317, 1.161, 7.793], [8.194, 6.815, 6.712], [3.628, 3.622, 5.987], [8.135, 2.38, 7.304], [0.573, 5.073, 12.096], [0.884, 2.815, 6.571], [3.536, 6.479, 7.849], [10.148, 1.345, 9.301], [1.424, 10.497, 6.65], [8.848, 4.271, 8.816], [2.868, 0.084, 5.914], [5.616, 8.594, 6.408], [10.179, 2.449, 11.652], [0.703, 9.109, 6.331], [6.294, 7.198, 12.093], [2.733, 3.637, 12.052], [4.832, 10.207, 10.127], [10.112, 3.799, 6.482], [4.099, 2.786, 10.035], [3.181, 6.496, 9.426], [1.507, 2.741, 8.087], [2.611, 6.515, 12.26], [8.523, 8.466, 12.32], [4.543, 10.193, 11.738], [2.446, 7.843, 10.024], [3.298, 9.584, 20.008], [8.408, 9.492, 17.843], [10.364, 1.582, 22.674], [8.616, 10.966, 22.387], [10.341, 1.76, 20.69], [6.864, 10.644, 24.199], [8.615, 8.242, 22.195], [8.611, 2.992, 22.187], [6.839, 5.484, 19.055], [10.674, 5.85, 17.245], [8.335, 4.304, 11.603], [5.113, 9.496, 23.776], [10.329, 7.002, 20.579], [6.797, 9.525, 19.849], [1.612, 9.498, 23.78], [1.612, 5.719, 22.389], [5.087, 1.149, 18.636], [5.113, 10.967, 22.384], [8.612, 4.243, 23.773], [5.216, 6.878, 18.495], [8.614, 5.717, 22.387], [6.941, 3.336, 18.62], [10.499, 5.484, 19.178], [3.364, 2.951, 24.143], [3.368, 8.202, 24.152], [1.089, 6.357, 14.972], [6.863, 6.831, 22.678], [3.562, 3.614, 18.011], [8.527, 8.416, 20.02], [10.41, 3.493, 18.948], [5.111, 5.719, 22.388], [6.86, 8.203, 24.147], [6.862, 2.951, 24.141], [3.465, 7.032, 20.525], [9.089, 3.785, 16.581], [5.109, 8.243, 22.192], [4.698, 9.15, 17.864], [5.111, 2.992, 22.187], [10.36, 2.95, 24.146], [1.612, 10.968, 22.386], [3.363, 1.582, 22.672], [1.61, 8.245, 22.197], [6.71, 8.155, 16.234], [8.726, 2.804, 19.967], [8.614, 9.495, 23.778], [3.423, 5.61, 18.984], [3.362, 10.644, 24.2], [1.61, 2.995, 22.19], [5.112, 4.243, 23.773], [10.365, 10.642, 24.203], [10.36, 8.2, 24.155], [1.562, 8.476, 20.071], [10.362, 6.833, 22.681], [1.473, 2.63, 19.968], [1.611, 4.246, 23.775], [6.865, 1.58, 22.672], [3.362, 6.834, 22.68], [7.071, 11.037, 18.274], [10.296, 9.416, 19.805], [3.368, 1.968, 20.502], [6.915, 1.761, 20.533], [3.32, 10.683, 18.157], [5.06, 8.402, 19.924], [5.18, 2.686, 19.969], [6.862, 5.392, 24.201], [6.84, 7.043, 20.533], [6.78, 5.348, 17.077], [8.595, 4.847, 19.897], [5.139, 6.41, 14.919], [10.362, 5.391, 24.203], [1.582, 7.485, 16.663], [3.361, 5.392, 24.203], [3.308, 6.18, 17.016], [3.068, 3.109, 16.276], [5.083, 4.696, 19.847], [4.099, 3.825, 14.878], [1.85, 4.682, 19.83], [9.688, 3.906, 14.098], [3.245, 1.293, 16.389], [1.353, 3.684, 15.933], [5.325, 4.87, 12.408], [10.352, 10.413, 17.699], [10.434, 5.009, 15.463], [6.953, 1.644, 16.591], [1.663, 6.989, 18.732], [8.889, 1.249, 18.619], [8.437, 7.615, 16.653], [8.494, 6.972, 18.489], [8.878, 6.36, 15.391], [10.208, 8.504, 16.541], [3.312, 8.341, 15.798], [4.78, 7.485, 16.484], [6.761, 3.973, 14.736], [1.489, 1.138, 18.592], [10.39, 11.261, 16.236], [5.367, 4.856, 14.168], [9.818, 3.939, 12.401], [1.69, 9.323, 17.81], [7.334, 3.512, 16.51]]}, "run_times": ["melt and quench of 2 cells with the learned potential PET-MAD, 64 runs (171 atoms): 3,231 to 6,951 s each on 4 vCPUs (AMD EPYC).", "r²SCAN relaxation, 127 runs (171 atoms): 97 to 907 s each on 16 vCPUs (AMD EPYC, Intel Xeon).", "HSE06 single point, 4 runs (171 atoms): 388 to 1,281 s each on 16 vCPUs (AMD EPYC, Intel Xeon)."]}